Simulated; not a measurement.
{"formula": "Sr2YbPaO6", "space_group": "R-3m", "property": "band gap", "method": {"name": "HSE06, without phonons or spin–orbit coupling", "program": "dft", "known_error": "We have no test on such magnets, and in our tests on 44 magnetic insulators of 3d metals HSE06 missed the measured gap by 0.7 eV on average."}, "notes": ["The least direct gap is taken within one spin.", "HSE06 with spin–orbit coupling isn't set up here for magnets.", "Spin–orbit coupling, which is left out, splits a partly filled f shell, and may change this gap markedly.", "Coordinates of k are in the reciprocal axes of the conventional cell.", "The remaining notes are on the crystal's structure and ground state.", "Few compounds of Pa have been made, so a missing competing phase is likelier than usual.", "r²SCAN binds trivalent Yb too weakly, by about 0.6 eV for each Yb atom beyond its usual error, and divalent YbCl₂ by 0.4, in our tests against measurement. It also puts Yb's filled 4f levels too high, which narrows the gap of a compound of divalent Yb or closes it.", "r²SCAN can choose the wrong magnetic order, or give one to a crystal that really has none."], "caution": "The crystal's structure or ground state is in some doubt; see the notes after the results.", "structure": {"cell": {"a": 6.082, "c": 15.252}, "sites": [["Sr", "6c", 0, 0, 0.2725], ["Yb", "3a", 0, 0, 0], ["Pa", "3b", 0, 0, 0.5], ["O", "18h", 0.1589, 0.8411, 0.5895]], "relaxed_in": "r²SCAN", "starting_structure": "a guess, made by putting other elements into a known structure and scaling its cell"}, "values": {"band_gap_eV": 4.67, "gap_type": "between opposite spins", "valence_top_at": "zone-boundary point k = (0, 0.5, 1)", "conduction_bottom_at": "Γ", "least_direct_gap_eV": 4.85, "least_direct_gap_at": "Γ", "band_gap_with_spin_orbit_eV": null}, "ground_state": {"method": "r²SCAN", "program": "dft", "energy_above_hull_meV_per_atom": 102, "band_gap_eV": 0.96, "band_gap_with_spin_orbit_eV": 0.69, "magnetic_order": "ferromagnetic", "kind_of_order_is_decided_in_this_method": false}, "notes_on_the_results": {"notes": ["The valence top is in the minority spin, and the conduction bottom in the other.", "The remaining notes are on the crystal's structure and ground state.", "The crystal's relaxation began in space group Fm-3m with 10 atoms in the primitive cell, and didn't keep that symmetry.", "The magnetic order is undecided, since the lowest states are too close to rank with confidence.", "The gap depends on the order: in r²SCAN and on the same k-points, another state, with opposed spins and no net moment, has a gap that is 0.13 eV wider."]}, "run_times": {"this_property": ["HSE06 single point with band energies (10 atoms, 50 k-points, bands at 4 k-points, spin-polarised): 90 s on 16 vCPUs (Intel Xeon)."]}}